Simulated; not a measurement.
{"formula": "Sr2Ca3Zn4", "space_group": "P2_1/c", "property": "orbital make-up of the electronic states", "method": {"name": "r²SCAN, with Löwdin's projections of the states", "program": "our DFT code", "known_error": "In our tests on 61 crystals, our DFT code and VASP agreed within 0.05 eV on a centre and 1 point on a share nine times in ten, but another choice of orbitals often changes a share by 10 to 60% of itself, and typically moves a centre by 0.1 eV, or by 0.3 for an early metal's d and 0.7 for a metal's p."}, "notes": ["Our DFT code projects the states on free atoms' orbitals, made orthogonal by Löwdin's method, and our own script averages over energy, so counts and shares are approximate.", "A shell's centre is the mean energy of the middle 80% of its filled states, over all its element's atoms, and its marks are the means around their 10% and 90% points. Its count includes its share of the bonds, so a formally empty shell has one too.", "In our tests against measurement (in arXiv:1505.05245 and arXiv:2007.11150), r²SCAN put the d states of Zn and Cd 1.6 to 3.2 eV too high.", "Energies are from the Fermi level, and states are counted down to −17 eV. A shell may have gaps between its marks, so its centre is a mean and needn't be a level. Weight in a distant band can pull a mark far out, and the centre too.", "Densities of states are of both spins, and are converged to about 5%, except beside narrow peaks and in dips. Those at the Fermi level are averaged over about 0.1 eV, so beside a steep edge they take in its tail.", "The empty d shells of Sr and Ca are projected on for the shares, and not for the counts.", "The d shells of Sr and Ca are wide enough to take in part of the neighbours' states, so their weight at the Fermi level can be too high."], "caution": "Some of these results are doubtful; see the notes after them.", "values": {"filled_shells": {"Zn 3d": {"electrons_per_atom": 10.0, "centre_eV": -7.31, "lower_mark_eV": -7.6, "upper_mark_eV": -7.1}}, "states_at_the_fermi_level_per_eV_per_atom": 0.94, "mean_states_per_eV_per_atom_in_ranges_from_the_fermi_level": {"−1.5 to 0 eV": 0.56, "−0.3 to 0 eV": 0.82, "0 to 0.3 eV": 0.92, "0 to 1.5 eV": 0.81}, "shares_at_the_fermi_level_percent": {"Ca 3d": 30, "Sr 4d": 25, "the rest": 45}, "states_at_the_fermi_level_per_eV_per_atom_of_its_element": {"Sr 4d": 1.06, "Ca 3d": 0.84, "Zn 3d": 0.005}}, "structure": {"cell": {"a": 8.428, "b": 8.246, "c": 8.138, "beta": 105.96}, "sites": [["Sr", "4e", 0.3061, 0.173, 0.418], ["Ca", "2a", 0, 0, 0], ["Ca", "4e", 0.2586, 0.6793, 0.2493], ["Zn", "4e", -0.0007, 0.1106, 0.6105], ["Zn", "4e", 0.4191, 0.5308, 0.6077]], "relaxed_in": "r²SCAN", "starting_structure": "a calculated one from the Alexandria database"}, "ground_state": {"method": "r²SCAN", "program": "our DFT code", "energy_above_hull_meV_per_atom": 26, "magnetic_order": "none"}, "notes_on_the_results": {"notes": ["Within 1.5 eV of the Fermi level the density of states, per eV and atom and averaged over about 0.1 eV, is highest (1.11) at +0.75 eV. It stays above half of that from −0.47 to +1.08 eV. Within 1.5 eV of the Fermi level it is lowest (0.37) at +1.30 eV.", "The rest of the states lies in shells that aren't named, such as most elements' outer s, or in no orbital, as between the atoms. At the Fermi level it is so large that the named shells are a poor description. Most metals' empty p shells aren't projected on, so their neighbours' counts and shares take in part of that weight."]}, "run_times": {"this_property": ["Our DFT code, r²SCAN single point with density of states, 2 runs (18 atoms, 5×5×5 k-mesh, 576-point k-mesh for the density of states): 87 s to 1.8 min each on 16 vCPUs (AMD EPYC).", "Of these, the runs added for the analysis of the shells (methods run: r²SCAN) used 29 vCPU-minutes.", "Of these, the runs added for the analysis of the Fermi level (methods run: r²SCAN) used 23 vCPU-minutes.", "A calculation may also rest on runs that weren't added for it."]}}